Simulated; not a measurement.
{"material": "amorphous Ta₃₁Ge₃₀Si₂₄Nb₁₅ oxide", "nominal_atomic_percent": {"Ge": 9.29, "Nb": 4.64, "O": 69.04, "Si": 7.43, "Ta": 9.6}, "how_its_cells_were_made": "The learned potential PET-MAD-S 1.6 cooled 6 melts of about 98 atoms (starting temperature 4100 to 4500 K) at 91 to 99 K/ps, with its pressure corrected to DFT's, to 45% of their starting temperature, and then to 300 K in a few ps. VASP, in r²SCAN+rVV10 without spin, then relaxed each glass's atoms and volume at 0 K. Springs kept the hot anions from pairing. So fast a quench leaves more disorder than a real glass has, and the composition may really crystallise or unmix.", "cell": "Number 6 of 6. One cell's values scatter about the glass's.", "atoms_in_the_cell": {"Ge": 9, "Nb": 4, "O": 67, "Si": 7, "Ta": 10}, "structure": {"method": "A learned potential's quench, last relaxed in r²SCAN+rVV10 by our DFT code.", "cubic_cell_side_angstrom": 11.367, "positions_angstrom": {"Ge": [[1.64, 11.12, 4.24], [8.15, 0.63, 10.64], [9.35, 7.61, 7.84], [8.63, 4.76, 8.13], [0.94, 1.48, 6.82], [3.57, 8.99, 5.43], [11.21, 8.75, 4.16], [2.9, 1.21, 9.03], [1.98, 8.62, 10.3]], "Nb": [[5.81, 0.46, 8.05], [9.11, 6.78, 11.27], [4.56, 3.2, 11.33], [6.4, 0.88, 2.09]], "O": [[5.18, 7.4, 9.89], [4.13, 3.63, 5.34], [7.22, 8.52, 5.16], [6.97, 11.04, 6.89], [4.15, 2.12, 9.83], [2.35, 8.82, 6.73], [11.21, 4.98, 4.8], [2.88, 9.88, 4.1], [0.75, 9.38, 9.24], [9.95, 5.07, 0.16], [5.77, 9.74, 8.7], [9.89, 4.07, 9.11], [5.93, 7.35, 7.39], [5.02, 4.42, 1.64], [2.03, 2.28, 7.94], [1.55, 8.49, 0.59], [5.89, 4.82, 6.84], [5.74, 2.18, 7.26], [1.95, 0.94, 5.48], [4.14, 7.39, 5.11], [11.09, 1.82, 9.96], [2.44, 5.41, 5.17], [6.78, 0.9, 9.6], [7.46, 4.0, 2.7], [1.84, 0.37, 10.12], [7.86, 8.31, 0.02], [5.04, 1.86, 3.09], [7.31, 5.46, 9.08], [3.82, 5.85, 7.63], [9.12, 6.06, 7.04], [8.69, 2.25, 11.18], [8.06, 3.41, 7.22], [8.09, 9.06, 2.7], [4.88, 4.67, 10.12], [1.84, 7.13, 9.35], [5.48, 9.66, 11.32], [3.91, 0.17, 8.06], [5.82, 10.58, 2.46], [3.43, 9.37, 9.83], [0.1, 9.36, 2.56], [0.18, 0.22, 7.77], [6.73, 3.07, 4.97], [0.23, 10.29, 4.92], [9.38, 11.2, 9.73], [7.61, 11.23, 0.75], [8.18, 8.84, 7.83], [0.28, 2.69, 3.57], [11.21, 2.68, 6.2], [2.94, 2.72, 0.75], [11.18, 10.39, 0.11], [5.88, 7.54, 1.88], [0.17, 2.96, 0.89], [0.83, 6.24, 6.93], [10.76, 8.43, 7.22], [5.27, 5.36, 3.95], [10.39, 7.82, 0.8], [2.64, 3.65, 3.04], [4.9, 9.83, 6.08], [9.69, 8.07, 4.55], [7.81, 1.46, 3.2], [0.93, 7.44, 4.55], [9.67, 7.08, 9.5], [7.54, 5.85, 0.69], [7.78, 6.54, 3.49], [9.3, 3.26, 4.51], [1.7, 0.61, 2.68], [5.88, 2.01, 0.58]], "Si": [[0.96, 6.0, 5.32], [7.9, 2.97, 3.84], [5.01, 9.02, 9.93], [0.06, 9.07, 0.99], [6.57, 3.36, 6.56], [8.18, 8.05, 3.95], [10.87, 3.39, 4.79]], "Ta": [[6.56, 5.7, 2.26], [4.44, 3.6, 3.5], [1.12, 7.91, 7.75], [5.44, 5.93, 8.73], [1.48, 2.42, 2.12], [6.53, 9.03, 6.83], [10.21, 3.27, 10.82], [6.72, 9.1, 1.3], [11.33, 11.3, 9.68], [4.22, 5.59, 5.78]]}}, "density": {"method": "The volume that VASP's r²SCAN+rVV10 gave after the learned potential's quench.", "known_error": "It was 4% from the measured density (root mean square) in 45 oxide glasses and dense films.", "g_per_cm3": 4.64}, "thermal_conductivity": {"method": "Calculated by the harmonic theory of Allen and Feldman, in r²SCAN+rVV10 without spin, by our plane-wave PAW DFT code. That relaxed the cell's atoms again at its volume, to 0.003 eV/Å, and found its force constants by perturbation theory, at 500 eV and Γ. They were interpolated to 4×4×4 wavevectors, with the long-ranged forces of the Born charges. A mode's diffusivity sums its couplings to the others by the heat flux, and we gave that sum's delta function a Gaussian's standard deviation of 1.2 meV, which is four spacings of the lower half of the modes. The modes have Bose–Einstein statistics, and the structure is frozen at every temperature. Anharmonicity, the long free paths of sound waves, any electrons' heat and a film's interfaces are left out.", "known_error": "It usually reads low, and it failed its check on films. For about 55 bulk oxide glasses at room temperature, it gave a median 0.8 of the measured value, and 0.65 to 1.1 for eight in ten. About a quarter of those were measured as diffusivities, which we multiplied by our own heat capacities. For 19 oxide and nitride films the median was 0.8 too, but that range was 0.5 to 1.6, and it predicted the changes between one laboratory's films no better than assuming none. In–Zn and In–Ga–Zn oxides read 0.45 to 0.75, and no oxide of Hf or Zr could be checked. Other temperatures are nearly unchecked, and the cold values can be much lower still, as Si₃N₄'s was at 100 K.", "at_300_k_w_per_m_k": 0.627, "along_x_y_and_z_at_300_k_w_per_m_k": [0.636, 0.629, 0.617], "by_temperature_w_per_m_k": {"100 K": 0.353, "150 K": 0.462, "200 K": 0.535, "250 K": 0.587, "300 K": 0.627, "400 K": 0.681, "500 K": 0.715, "600 K": 0.736}}, "dielectric_response": {"method": "Perturbation theory in r²SCAN+rVV10 by our DFT code, on a shifted 2×2×2 mesh, with the ions' part from the harmonic modes at Γ. One soft mode can dominate that part in a cell.", "known_error": "These weren't themselves checked against measurements. In 356 oxide cells both constants were a median 2% above those of a method in VASP, whose static constant erred by about 25% against measured oxides. That one was 1.6 to 1.8 times too high for five of nine films with much La or Zr, and only 0.4 to 0.6 of the four highest measured constants, those of Nb₂O₅, SrTa₂O₆, LaLuO₃ and a bismuth borate.", "electronic_dielectric_constant": 3.23, "static_dielectric_constant": 11.6, "mean_born_charges_e": {"Ge": 3.58, "Nb": 5.72, "O": -2.1, "Si": 3.82, "Ta": 5.89}}, "run_times": ["r²SCAN+rVV10 relaxation, perturbation theory with a field and Allen–Feldman sums in our DFT code (97 atoms): 578 s on 16 vCPUs (AMD EPYC)."]}